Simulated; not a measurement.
{"formula": "LaScPd2", "space_group": "R-3m", "property": "plasma frequency and Fermi velocity", "method": {"name": "r²SCAN", "program": "The DFT code and BoltzTraP2 26.3.1", "known_error": "In our tests on 28 metals, its plasma frequencies missed the measured ones by 13% in the median and were mostly too high, most of all in the magnets Fe and FeSn, at 1.7 and 2.6 times the measured."}, "notes": ["BoltzTraP2 interpolated the bands from 627 irreducible k-points. The sums over the Fermi surface are at 300 K, without spin–orbit coupling. The plasma frequency is Drude's, unscreened. All electrons are taken to have one mean free path λ, which isn't calculated. Correlations that make electrons heavier are left out."], "values": {"plasma_frequency_eV": 3.89, "rms_fermi_velocity_1e5_m_per_s": 4.17, "resistivity_times_mean_free_path_1e-16_ohm_m2": 14.3, "lowest_plasma_frequency_eV": 3.27, "highest_plasma_frequency_eV": 4.17, "resistivity_times_mean_free_path_along_best_axis_1e-16_ohm_m2": 12.7, "resistivity_times_mean_free_path_along_worst_axis_1e-16_ohm_m2": 19.1}, "structure": {"cell": {"a": 4.596, "c": 14.84}, "sites": [["La", "3a", 0, 0, 0], ["Sc", "3b", 0, 0, 0.5], ["Pd", "6c", 0, 0, 0.2146]], "relaxed_in": "r²SCAN", "starting_structure": "a calculated one from the Alexandria database"}, "ground_state": {"method": "r²SCAN", "program": "dft", "energy_above_hull_meV_per_atom": 79, "magnetic_order": "none"}, "notes_on_the_results": {"notes": ["The plasma frequency is 4.17 eV in the ab plane and 3.27 along c, with a root mean square of 3.89. On their own k-mesh, these sums have 0.76 states per eV and atom at the Fermi level.", "The resistivity times λ is 12.7 × 10⁻¹⁶ Ω m² in the ab plane and 19.1 along c, with a harmonic mean of 14.3."]}, "run_times": {"this_property": ["r²SCAN single point with band energies, 4 runs (4 atoms, 675 k-points): from 11 s (bands at 94 k-points) to 32 s (bands at 320 k-points) on 4 vCPUs (Intel Xeon), summing to 89 s.", "r²SCAN single point with band energies (4 atoms, 675 k-points, bands at 627 k-points): 9 s on 16 vCPUs (Intel Xeon).", "BoltzTraP2, band interpolation and Boltzmann transport, 3 runs (4 atoms, 2 bands): from 3 s (94 irreducible k-points) to 3 s (627 irreducible k-points) on 4 vCPUs (AMD EPYC), summing to 9 s.", "Together these used 8.9 vCPU-minutes."]}}